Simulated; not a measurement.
{"formula": "Li4CdGe2S7", "space_group": "Cc", "property": "relaxed structure and formation energy", "method": {"name": "r²SCAN", "program": "dft", "known_error": "On compounds other than oxides and halides in our tests, it missed measured formation enthalpies by 0.06 eV per atom and volumes by 1.6% on average. Its competing phases and elements may have used any of our builds. Put on one zero, their energies agreed within 0.13 meV per atom in nine of ten, but about one magnetic run in fifty ended in another state."}, "notes": ["A learned potential took the relaxation's first steps, and DFT finished it. No distortion of lower symmetry was looked for, except any that an order of spins or orbitals brings, so the crystal may be unstable against one.", "The hull is built from a list of measured and predicted phases of these elements, in the same method. Most of those were relaxed by a learned potential and then loosely by DFT, which in a few left the potential's cell as it was.", "A label such as Li1 counts that element's sites, in the structure's order.", "The formation energy is relative to bcc Li, hcp Cd, diamond Ge and orthorhombic S₈.", "Our list of phases has no other structure of this formula, so none was compared.", "The gap in r²SCAN is typically 20 to 30% too narrow, by our tests."], "structure": {"cell": {"a": 16.944, "b": 6.794, "c": 10.199, "beta": 93.68}, "sites": [["Li", "4a", 0, 0.1614, 0], ["Li", "4a", 0.0634, 0.3146, 0.3589], ["Li", "4a", 0.2092, 0.3282, 0.0758], ["Li", "4a", 0.3535, 0.3275, 0.777], ["Cd", "4a", 0.2806, 0.1383, 0.4223], ["Ge", "4a", 0.1373, 0.165, 0.7017], ["Ge", "4a", 0.4266, 0.1763, 0.1333], ["S", "4a", 0.0334, 0.33, 0.7856], ["S", "4a", 0.106, 0.1422, 0.1687], ["S", "4a", 0.1706, 0.3323, 0.5272], ["S", "4a", 0.233, 0.2048, 0.8591], ["S", "4a", 0.3279, 0.3265, 0.2246], ["S", "4a", 0.3981, 0.1365, 0.5932], ["S", "4a", 0.4536, 0.3331, 0.9564]], "relaxed_in": "r²SCAN", "before_relaxation": {"source": "a guess, made by putting other elements into another crystal's structure, and relaxing or resizing it with learned potentials", "space_group": "Cc", "cell": {"a": 16.991, "b": 6.805, "c": 10.218, "beta": 93.56}, "sites": [["Li", "4a", 0, 0.1623, 0], ["Li", "4a", 0.0636, 0.3143, 0.3621], ["Li", "4a", 0.2095, 0.3301, 0.0788], ["Li", "4a", 0.3529, 0.3274, 0.7798], ["Cd", "4a", 0.2821, 0.1357, 0.4247], ["Ge", "4a", 0.1378, 0.1623, 0.7028], ["Ge", "4a", 0.4268, 0.1771, 0.1351], ["S", "4a", 0.0338, 0.3295, 0.786], ["S", "4a", 0.106, 0.1439, 0.17], ["S", "4a", 0.1717, 0.3288, 0.5284], ["S", "4a", 0.2324, 0.2038, 0.861], ["S", "4a", 0.3281, 0.3251, 0.2277], ["S", "4a", 0.3985, 0.1358, 0.5963], ["S", "4a", 0.4532, 0.3332, 0.9579]]}}, "values": {"formation_energy_eV_per_atom": -1.019, "energy_above_hull_meV_per_atom": 0, "cohesive_energy_eV_per_atom": 3.58, "band_gap_eV": 3.09, "gap_is_direct": true, "least_direct_gap_eV": 3.09, "density_g_per_cm3": 2.89, "volume_Å3_per_atom": 20.92, "magnetic_order": "none", "dimensions_of_bonding": 3, "is_polar": true, "nearest_neighbours_Å": {"Ge–S": 2.17, "Li–S": 2.39, "Cd–S": 2.54}, "neighbours": {"Li1 and Li2": "4 S at 2.39 to 2.57 Å [LiS₄ tetrahedron, angles 105 to 116°]", "Li3 and Li4": "4 S at 2.40 to 2.44 Å [LiS₄ tetrahedron, angles 102 to 114°]", "Cd": "4 S (1 at 2.54, 2 at 2.56 and 1 at 2.57 Å) [CdS₄ tetrahedron, angles 106 to 113°]", "Ge1 and Ge2": "4 S at 2.17 to 2.31 Å [GeS₄ tetrahedron, angles 102 to 116°]", "S1": "2 Ge at 2.30 and 2.31 Å (109° apart) and 2 Li at 2.56 and 2.57 Å", "S2 and S7": "1 Ge at 2.17 Å and 3 Li at 2.39 to 2.42 Å", "S3, S4, S5 and S6": "1 Ge at 2.21 to 2.22 Å, 2 Li at 2.41 to 2.45 Å and 1 Cd at 2.54 to 2.57 Å"}, "shortest_distances_of_other_pairs_Å": {"Li–Li": 3.73, "Li–Ge": 3.73, "Li–Cd": 3.74, "Ge–Ge": 3.75, "Cd–Ge": 3.81}, "lowest_mixture_of_other_formulas": [{"formula": "Li2CdGeS4", "space_group": "Pmn2_1", "share_of_atoms": 0.571, "formation_energy_eV_per_atom": -1.003, "structure_is_from": "the Materials Project"}, {"formula": "Li2GeS3", "space_group": "Cmc2_1", "share_of_atoms": 0.429, "formation_energy_eV_per_atom": -1.029, "structure_is_by_analogy": true}], "energy_above_that_mixture_meV_per_atom": -5}, "measured": ["Measured: band gap 3.6 eV (monoclinic, approximate).", "Measured: density 2.926 g/cm³ (monoclinic, X-ray density)."], "notes_on_the_results": {"notes": ["Through their 4 S, Li1 and Li2 each share corners with 6 Li (Li–S–Li 102 to 112°), 1 Cd and 5 Ge. Through their 4 S, Li3 and Li4 each share corners with 5 Li (Li–S–Li 102 to 113°), 3 Cd and 4 Ge. Through its 4 S, Cd shares corners with 8 Li and 4 Ge. Through its 4 S, each Ge shares corners with 9 Li, 2 Cd and 1 Ge (Ge–S–Ge 109°).", "The relaxed crystal is itself among the listed phases, one built by analogy with a form of Li₄HgGe₂S₇.", "No moments survive from a start with parallel spins.", "The band gap is direct, at Γ."]}, "run_times": {"relaxation_and_ground_state": ["The learned potential PET-MAD, first guess at the structure, which DFT may not use (28 atoms): 12 s on 4 vCPUs (AMD EPYC).", "r²SCAN single point, 2 runs (28 atoms): 21 s (24 k-points, spin-polarised) and 24 s (72 k-points) on 16 vCPUs (Intel Xeon).", "r²SCAN relaxation (28 atoms, 24 k-points, 5 steps): 16 s on 16 vCPUs (AMD EPYC).", "r²SCAN single point with band energies, 2 runs (28 atoms, 24 k-points): 7 s (bands at 5 k-points) and 29 s (bands at 44 k-points) on 16 vCPUs.", "Together these used 27 vCPU-minutes."]}}